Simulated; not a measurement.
{"formula": "BaLaCuSe2S", "space_group": "Cmcm", "property": "relaxed structure and formation energy", "method": {"name": "r²SCAN+rVV10", "program": "dft", "known_error": "On compounds with a large volume per atom in our tests, it missed measured formation enthalpies by 0.06 eV per atom and volumes by 1.7% on average. Its competing phases and elements may have used any of our builds. Put on one zero, their energies agreed within 0.13 meV per atom in nine of ten, but about one magnetic run in fifty ended in another state."}, "notes": ["A learned potential took the relaxation's first steps, and DFT finished it. No distortion of lower symmetry was looked for, except any that an order of spins or orbitals brings, so the crystal may be unstable against one.", "The hull is built from a list of measured and predicted phases of these elements, in the same method. Most of those were relaxed by a learned potential and then loosely by DFT, which in a few left the potential's cell as it was.", "In our tests the cohesive energies of 22 transition metals missed by 0.4 eV per atom on average, and a compound carries its elements' errors in proportion.", "Our list of phases has no other structure of this formula, so none was compared.", "r²SCAN+rVV10 puts Cu's and Ag's filled d levels too high, so such a compound's gap is typically 0.6 to 1.1 eV too narrow, and can close."], "values": {"formation_energy_eV_per_atom": -1.921, "energy_above_hull_meV_per_atom": 2, "cohesive_energy_eV_per_atom": 5.1, "band_gap_eV": 1.37, "gap_is_direct": false, "least_direct_gap_eV": 1.65, "density_g_per_cm3": 5.59, "volume_Å3_per_atom": 26.24, "magnetic_order": "none", "dimensions_of_bonding": 3, "is_polar": false, "nearest_neighbours_Å": {"Cu–Se": 2.46, "Cu–S": 2.48, "La–S": 2.84, "Ba–S": 3.18}, "neighbours": {"Ba": "2 S at 3.18 Å, 6 Se (4 at 3.32 and 2 at 3.70 Å) and 1 Cu at 3.67 Å", "La": "2 S at 2.84 Å, 4 Se at 2.99 Å and 4 Cu at 3.46 Å [LaS₂Se₄ octahedron]", "Cu": "2 Se at 2.46 Å, 2 S at 2.48 Å and 4 La at 3.46 Å [CuSe₂S₂ tetrahedron, angles 104 to 117°]", "Se": "1 Cu at 2.46 Å, 2 La at 2.99 Å and 3 Ba (2 at 3.32 and 1 at 3.70 Å)", "S": "2 Cu at 2.48 Å (117° apart), 2 La at 2.84 Å and 2 Ba at 3.18 Å"}, "lowest_mixture_of_other_formulas": [{"formula": "BaLaCuSe3", "space_group": "Pnma", "share_of_atoms": 0.667, "formation_energy_eV_per_atom": -1.876, "structure_is_from": "the Materials Project"}, {"formula": "BaLaCuS3", "space_group": "Pnma", "share_of_atoms": 0.333, "formation_energy_eV_per_atom": -2.018, "structure_is_from": "the Materials Project"}], "energy_above_that_mixture_meV_per_atom": 2}, "structure": {"cell": {"a": 4.225, "b": 13.765, "c": 10.831}, "sites": [["Ba", "4c", 0, 0.2652, 0.25], ["La", "4a", 0, 0, 0], ["Cu", "4c", 0, 0.5321, 0.25], ["Se", "8f", 0, 0.3573, 0.5712], ["S", "4c", 0, 0.9379, 0.25]], "relaxed_in": "r²SCAN+rVV10", "before_relaxation": {"source": "a calculated one from the Open Quantum Materials Database", "space_group": "Cmcm", "cell": {"a": 4.221, "b": 14.076, "c": 10.831}, "sites": [["Ba", "4c", 0, 0.2642, 0.25], ["La", "4a", 0, 0, 0], ["Cu", "4c", 0, 0.5299, 0.25], ["Se", "8f", 0, 0.3594, 0.5708], ["S", "4c", 0, 0.9365, 0.25]]}}, "notes_on_the_results": {"notes": ["Through its 6 Se and 2 S, Ba shares faces with 2 Ba, edges with 4 Ba, 6 La and 3 Cu, and corners with 4 La and 4 Cu. Through its 4 Se and 2 S, La shares edges with 6 Ba, 2 La and 4 Cu, and corners with 4 Ba and 2 La (La–S–La 145°). Through its 2 Se and 2 S, Cu shares edges with 3 Ba and 4 La, and corners with 4 Ba and 2 Cu (Cu–S–Cu 117°).", "The formation energy is relative to bcc Ba, double hcp La, fcc Cu, trigonal Se and orthorhombic S₈.", "No moments survive from a start with parallel spins.", "The band gap is indirect, from Γ to the zone-boundary point k = (0, 1, 0). The least direct gap lies at the zone-boundary point k = (0, 1, 0). Here k is in the reciprocal axes of the conventional cell."]}, "run_times": {"relaxation_and_ground_state": ["The learned potential PET-MAD, first guess at the structure, which DFT may not use (12 atoms): 14 s on 4 vCPUs (AMD EPYC).", "r²SCAN+rVV10 single point, 2 runs (12 atoms): 18 s (144 k-points) and 20 s (48 k-points, spin-polarised) on 4 vCPUs (AMD EPYC).", "r²SCAN+rVV10 relaxation (12 atoms, 48 k-points, 5 steps): 18 s on 16 vCPUs (Intel Xeon).", "r²SCAN+rVV10 single point with band energies (12 atoms, 48 k-points, bands at 52 k-points): 10 s on 16 vCPUs (AMD EPYC).", "r²SCAN+rVV10 single point with band energies (12 atoms, 48 k-points, bands at 8 k-points): 11 s on 4 vCPUs (AMD EPYC).", "Together these used 12 vCPU-minutes."]}}